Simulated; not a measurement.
{"formula": "BiTeBr", "space_group": "P3m1", "property": "electric field gradients and quadrupole couplings", "method": {"name": "r²SCAN+rVV10", "program": "dft", "known_error": "In our tests on 74 crystals, 83 quadrupole couplings of various elements lay typically 10% from the measured ones, and within 25% four times in five, though small ones can be far off."}, "notes": ["The gradients are for atoms at rest. Vzz is the tensor's principal value of largest size. A coupling is the size of eQVzz/h, for the isotope's tabulated quadrupole moment Q (Stone, IAEA, INDC(NDS)-0833, 2021, and for Bi arXiv:2503.19488). The gradients are calculated with harder PAW data than usual, which can change the gradients at elements other than Bi by about a tenth.", "Spin–orbit coupling is left out, which can move the gradients at and beside Bi and Te. In our tests it moved some heavy elements' by next to nothing, and Bi's in Bi₂Se₃ by over half.", "The remaining notes are on the crystal's structure and ground state.", "The ground state's two gaps alone don't show whether spin–orbit coupling has inverted the bands.", "Without spin–orbit coupling, the gap in r²SCAN+rVV10 of a compound of Pb, Bi or Po can be far wider than the real one, as it is in PbTe and Bi₂Te₃.", "With spin–orbit coupling a gap in r²SCAN+rVV10 is usually too narrow, unless the bands are inverted, so it needn't be nearer the real one than the gap without."], "structure": {"cell": {"a": 4.282, "c": 6.624}, "sites": [["Bi", "1a", 0, 0, 0], ["Te", "1b", "1/3", "2/3", 0.2621], ["Br", "1c", "2/3", "1/3", 0.7172]], "relaxed_in": "r²SCAN+rVV10", "starting_structure": "a calculated one from the Materials Project"}, "values": {"sites": {"Bi": {"Vzz_1e21_V_per_m2": 2.87, "asymmetry": 0.0, "Vzz_axis": "along c", "isotope": "209Bi", "quadrupole_coupling_size_MHz": 29.3, "highest_NQR_line_MHz": 4.89}, "Te": {"Vzz_1e21_V_per_m2": -5.09, "asymmetry": 0.0}, "Br": {"Vzz_1e21_V_per_m2": 3.86, "asymmetry": 0.0, "isotope": "79Br", "quadrupole_coupling_size_MHz": 28.8, "highest_NQR_line_MHz": 14.4}}}, "ground_state": {"method": "r²SCAN+rVV10", "program": "dft", "energy_above_hull_meV_per_atom": 0, "magnetic_order": "none"}, "notes_on_the_results": {"notes": ["By Löwdin's projections, Bi's p orbital along the axis of Vzz holds 0.80 electrons, and the two across it 0.82 each on average. These counts move charge from anions to cations, so they compare only between sites with like neighbours, and to about 0.03 electron. In our tests an imbalance of under 0.2 electron followed the gradient poorly."]}, "run_times": {"this_property": ["r²SCAN+rVV10 single point with electric field gradients (3 atoms, 450 k-points, 800 eV cutoff): 13 s on 4 vCPUs (AMD EPYC).", "r²SCAN+rVV10 single point (3 atoms, 450 k-points): 8 s on 4 vCPUs (AMD EPYC).", "Together these used 84 vCPU-seconds."]}}